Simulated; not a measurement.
{"formula": "ScInS2", "space_group": "P6_3/mmc", "property": "electronic permittivity and Born charges", "method": {"name": "HSE06 perturbation theory, with the ions held, on the structure from r²SCAN", "program": "dft", "known_error": "In our tests of HSE06 on 19 crystals without moments, the electronic permittivity was typically 2% from the measured one, and at worst 35% too low."}, "notes": ["The indices and the reflectance, at normal incidence, hold well below the gap and above the vibrations, and the polarisability is by Clausius and Mossotti's relation. A single permittivity is a mean over directions, and the single index and the reflectance follow from the mean electronic permittivity. The principal indices are listed lowest first, and the birefringence is their spread.", "Tensors have x along a and y in the plane of a and b, and a Born tensor is that of the atom at its site's listed position, with a row for each direction of the field.", "The structure's stability wasn't tested in HSE06."], "caution": "Some of these results are doubtful; see the notes after them.", "structure": {"cell": {"a": 3.738, "c": 14.89}, "sites": [["Sc", "2a", 0, 0, 0], ["In", "2c", "1/3", "2/3", 0.25], ["S", "4f", "1/3", "2/3", 0.5967]], "relaxed_in": "r²SCAN", "starting_structure": "a calculated one, made by putting other elements into a structure from the Materials Project or the Crystallography Open Database and relaxing it with the learned potential PET-OMat"}, "values": {"electronic_permittivity": 8.91, "refractive_index": 2.99, "principal_refractive_indices": [2.944, 2.944, 3.066], "birefringence": 0.122, "reflectance_below_the_gap": 0.248, "electronic_polarisability_Å3_per_formula_unit": 15.6, "electronic_permittivity_tensor": [[8.67, 0, 0], [0, 8.67, 0], [0, 0, 9.4]], "born_charges_e": [{"site": "Sc", "mean": 3.78, "tensor": [[4.22, 0, 0], [0, 4.22, 0], [0, 0, 2.88]]}, {"site": "In", "mean": 2.63, "tensor": [[2.03, 0, 0], [0, 2.03, 0], [0, 0, 3.82]]}, {"site": "S", "mean": -3.2, "tensor": [[-3.12, 0, 0], [0, -3.12, 0], [0, 0, -3.35]]}]}, "ground_state": {"method": "r²SCAN", "program": "dft", "energy_above_hull_meV_per_atom": 42, "magnetic_order": "none"}, "notes_on_the_results": {"notes": ["Where the gap without exact exchange is narrow or closed, as it is here, HSE06's electronic permittivity can be far off.", "The remaining notes are on the crystal's structure and ground state.", "At its size, the gap in r²SCAN is typically 20 to 40% too narrow, by our tests, and can be under half the real one."]}, "run_times": {"this_property": ["HSE06 single point (8 atoms, 50 k-points): 10 s on 16 vCPUs (Intel Xeon).", "HSE06 DFPT permittivity and Born charges with their ground state (8 atoms, 50 k-points, further k-points of its own for the field's response): 53 s on 16 vCPUs (Intel Xeon).", "Together these used 17 vCPU-minutes."]}}